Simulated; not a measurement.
{"formula": "SbO2(OH)", "space_group": "Fdd2", "property": "effective masses", "method": {"name": "r²SCAN without spin–orbit coupling or phonons, as the bare bands' conductivity masses, averaged over each edge's carriers at 300 K", "program": "The DFT code and BoltzTraP2 26.3.1", "known_error": "We have no test on bands as narrow as its holes', whose masses depend strongly on the functional, and whose real carriers often hop as small polarons, while in our tests the electrons' masses of 12 semiconductors were 8% off HSE06's."}, "notes": ["A carrier's mass is the harmonic mean over directions.", "The distance to the next band is the least at one k-point, among the states within 0.1 eV of the edge.", "Coordinates of k are in the reciprocal axes of the conventional cell.", "The remaining notes are on the crystal's structure and ground state.", "The gap in r²SCAN is typically 20 to 30% too narrow, by our tests."], "structure": {"cell": {"a": 9.899, "b": 10.651, "c": 10.633}, "sites": [["Sb", "16b", 0.1246, 0.1249, 0], ["O", "8a", 0, 0, 0.0589], ["O", "8a", 0, 0, 0.6858], ["O", "16b", 0.0048, 0.3133, 0.3781], ["O", "16b", 0.0361, 0.2549, 0.1206], ["H", "16b", 0.0326, 0.1996, 0.5741]], "relaxed_in": "r²SCAN", "starting_structure": "a calculated one from the Materials Project"}, "values": {"electron_mass_mₑ": 0.33, "electron_masses_by_direction_mₑ": {"along a": 0.3, "along b": 0.34, "along c": 0.35}, "electron_density_of_states_mass_mₑ": 0.32, "effective_density_of_conduction_states_at_300_K_per_cm3": 4.6e+18, "conduction_bottom_at": "Γ", "distance_to_the_next_conduction_band_eV": 4.14, "hole_mass_mₑ": 8.5, "hole_masses_by_direction_mₑ": {"along a": 8.3, "along b": 8.4, "along c": 8.8}, "hole_density_of_states_mass_mₑ": 14, "effective_density_of_valence_states_at_300_K_per_cm3": 1.3e+21, "valence_top_at": "near k = (0, 0.65, 0.65)", "distance_to_the_next_valence_band_eV": 0.0}, "ground_state": {"method": "r²SCAN", "program": "dft", "energy_above_hull_meV_per_atom": 25, "magnetic_order": "none"}, "notes_on_the_results": {"notes": ["The valence band comes within 0.02 eV of its top at Γ too.", "The remaining notes are on the crystal's structure and ground state.", "An estimate puts this formula's other structure higher. It rests on a stored DFT result in the DFT code's r²SCAN+D4, shifted by a fit to the scale of the DFT code's r²SCAN. Only the shift depends on a structure that a learned potential relaxed."]}, "run_times": {"this_property": ["r²SCAN single point with band energies, 6 runs (20 atoms, 45 k-points): from 10 s (bands at 46 k-points) to 49 s (bands at 320 k-points) on 16 vCPUs, summing to 2.4 min.", "r²SCAN single point with band energies (20 atoms, 45 k-points, bands at 1 k-point): 19 s on 4 vCPUs (Intel Xeon).", "BoltzTraP2, band interpolation and Boltzmann transport (20 atoms, 5 bands, 435 irreducible k-points): 13 s on 4 vCPUs (Intel Xeon).", "Together these used 41 vCPU-minutes."]}}